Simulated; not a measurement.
{"series": "Capture at the (-3/-4) level of Au on a cation's site, in several hosts", "what_changes": "the host", "about": "These values are gathered from the members' own records, and the series may have further members that aren't given here. A pair of members is compared in the methods that have both. The methods disagree on it if two put it in opposite orders, each by more than any stated margin, and it's otherwise too close to tell if one is within that margin. Signs are counted likewise. A percentage is null where the mean size is within the margin. Agreement between methods doesn't show that they're right.", "quantities": [{"quantity": "the level above the valence band, in eV", "methods_and_checks": ["DFT, in supercells of 120 to 224 sites, with the screened hybrid HSE06, r²SCAN with 1/ε∞ of exact exchange (DD-r²SCAN), the middle-range hybrid HISS and plain r²SCAN. Each has its own band edges and its own curves, along the line between the two charges' minima. A small v is a vacancy. HSE06's levels passed their lab check, missing 55 measured ones, mostly in Si, Ge and GaN, by 0.13 eV on average (10% of the gap), while HISS's and r²SCAN's failed it. HSE06's differences within a host missed by 0.14 eV, nearly their own mean size, its only three in oxides were about 0.4 eV too shallow, and no gate oxide or silicon nitride was checked."], "members": [{"member": "Au_Hf in Hf₀.₅Zr₀.₅O₂ in hafnia's polar orthorhombic form, with Hf and Zr in alternate (001) planes", "note": "-4 is never the stable charge. Its own record has further notes. In Au_Hf(-3), Au has left its site. In Au_Hf(-4), Au has left its site.", "HSE06": 5.26, "DD-r²SCAN": 5.62, "HISS": 6.05, "r²SCAN": 4.33}, {"member": "Au_Hf in monoclinic HfO₂", "note": "-4 is never the stable charge. Its own record has further notes. In Au_Hf(-3), Au has left its site. In Au_Hf(-4), Au has left its site.", "HSE06": 5.49, "DD-r²SCAN": 5.95, "HISS": 6.28, "r²SCAN": 4.57}], "agreement": {"margin": 0.03, "all methods": {"on_each_member's_sign": {"agree": 2, "disagree": 0}, "on_each_pair's_order": {"disagree": 0}}, "DD-r²SCAN against HSE06": {"on_each_member's_sign": {"agree": 2, "disagree": 0}, "on_each_pair's_order": {"disagree": 0}, "mean_difference": 0.41, "mean_absolute_difference_as_percent_of_the_mean_size": 7.6, "mean_absolute_difference_in_changes_between_members_as_percent_of_their_mean_size": 43.5}, "HISS against HSE06": {"on_each_member's_sign": {"agree": 2, "disagree": 0}, "on_each_pair's_order": {"disagree": 0}, "mean_difference": 0.79, "mean_absolute_difference_as_percent_of_the_mean_size": 14.7, "mean_absolute_difference_in_changes_between_members_as_percent_of_their_mean_size": 0.0}, "r²SCAN against HSE06": {"on_each_member's_sign": {"agree": 2, "disagree": 0}, "on_each_pair's_order": {"disagree": 0}, "mean_difference": -0.925, "mean_absolute_difference_as_percent_of_the_mean_size": 17.2, "mean_absolute_difference_in_changes_between_members_as_percent_of_their_mean_size": 4.3}}}, {"quantity": "the mean of the two charges' relaxation energies, in eV", "methods_and_checks": ["DFT, in supercells of 120 to 224 sites, with the screened hybrid HSE06, r²SCAN with 1/ε∞ of exact exchange (DD-r²SCAN), the middle-range hybrid HISS and plain r²SCAN. Each has its own band edges and its own curves, along the line between the two charges' minima. A small v is a vacancy. These missed their lab check: 20 in HSE06, mostly in GaN, were too large by 0.17 eV on average (53% of their mean), as an offset and not a factor, though changes within a host were good to 28%."], "members": [{"member": "Au_Hf in Hf₀.₅Zr₀.₅O₂ in hafnia's polar orthorhombic form, with Hf and Zr in alternate (001) planes", "note": "-4 is never the stable charge. Its own record has further notes. In Au_Hf(-3), Au has left its site. In Au_Hf(-4), Au has left its site. HSE06's, DD-r²SCAN's, HISS's and r²SCAN's rest on an extended curve.", "DD-r²SCAN": 1.62, "HISS": 1.65}, {"member": "Au_Hf in monoclinic HfO₂", "note": "-4 is never the stable charge. Its own record has further notes. In Au_Hf(-3), Au has left its site. In Au_Hf(-4), Au has left its site. HSE06's, DD-r²SCAN's, HISS's and r²SCAN's rest on an extended curve.", "HSE06": 1.72, "DD-r²SCAN": 1.71, "HISS": 1.72}]}, {"quantity": "the classical barrier to capturing an electron, in eV, where the level is in the gap and the curves give one under 2.5", "methods_and_checks": ["DFT, in supercells of 120 to 224 sites, with the screened hybrid HSE06, r²SCAN with 1/ε∞ of exact exchange (DD-r²SCAN), the middle-range hybrid HISS and plain r²SCAN. Each has its own band edges and its own curves, along the line between the two charges' minima. A small v is a vacancy. These missed their lab check: half of 16 in HSE06 were 0.12 to 2.3 eV where the measured activation energy is under 0.09, so a high one doesn't show that the real capture is slow."], "members": [{"member": "Au_Hf in Hf₀.₅Zr₀.₅O₂ in hafnia's polar orthorhombic form, with Hf and Zr in alternate (001) planes", "note": "-4 is never the stable charge. Its own record has further notes. In Au_Hf(-3), Au has left its site. In Au_Hf(-4), Au has left its site. DD-r²SCAN's, HISS's and r²SCAN's rest on an extended curve."}, {"member": "Au_Hf in monoclinic HfO₂", "note": "-4 is never the stable charge. Its own record has further notes. In Au_Hf(-3), Au has left its site. In Au_Hf(-4), Au has left its site. HSE06's rests on an extended curve."}]}]}